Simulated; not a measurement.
{"formula": "RbZnIBr2", "space_group": "P2_1/m", "property": "relaxed structure and formation energy", "method": {"name": "r²SCAN+rVV10", "program": "our DFT code"}, "notes": ["A learned potential took the relaxation's first steps, and DFT finished it. No distortion of lower symmetry was looked for, except any that an order of spins or orbitals brings, so the crystal may be unstable against one.", "The values with spin–orbit coupling rest on a further run, with no atom moved. All the others leave it out.", "The hull is built from a list of measured and predicted phases of these elements, in the same method. Most of those were relaxed by a learned potential and then loosely by DFT, which in a few left the potential's cell as it was.", "A label such as Br1 counts that element's sites, in the structure's order.", "The formation energy is relative to bcc Rb, hcp Zn, solid I₂ and solid Br₂.", "Our list of phases has no other structure of this formula, so none was compared.", "The gap of a halide in r²SCAN+rVV10 is typically 25 to 35% too narrow, by our tests.", "With spin–orbit coupling a gap in r²SCAN+rVV10 is usually too narrow, so it needn't be nearer the real one than the gap without."], "values": {"formation_energy_eV_per_atom": -1.297, "energy_above_hull_meV_per_atom": 43, "cohesive_energy_eV_per_atom": 2.68, "band_gap_eV": 4.03, "gap_is_direct": true, "least_direct_gap_eV": 4.03, "density_g_per_cm3": 3.97, "volume_Å3_per_atom": 36.59, "magnetic_order": "none", "formation_energy_with_spin_orbit_eV_per_atom": -1.29, "band_gap_with_spin_orbit_eV": 3.83, "least_direct_gap_with_spin_orbit_eV": 3.83, "dimensions_of_bonding": 3, "is_polar": false, "nearest_neighbours_Å": {"Zn–Br": 2.34, "Zn–I": 2.55, "Rb–Br": 3.47}, "neighbours": {"Rb": "4 Br (3 at 3.47 and 1 at 3.61 Å) and 4 I (2 at 3.77, 1 at 3.88 and 1 at 4.05 Å)", "Zn": "4 Br (1 at 2.34, 1 at 2.37 and 2 at 3.07 Å) and 1 I at 2.55 Å", "I": "1 Zn at 2.55 Å and 4 Rb (2 at 3.77, 1 at 3.88 and 1 at 4.05 Å)", "Br1": "3 Zn (1 at 2.37 and 2 at 3.07 Å) and 1 Rb at 3.47 Å", "Br2": "1 Zn at 2.34 Å and 3 Rb (2 at 3.47 and 1 at 3.61 Å)"}, "shortest_distances_of_other_pairs_Å": {"Zn–Zn": 3.93}, "lowest_mixture_of_other_formulas": [{"formula": "Rb2ZnBr4", "space_group": "P2_1/m", "share_of_atoms": 0.7, "formation_energy_eV_per_atom": -1.627, "structure_is_by_analogy": true}, {"formula": "ZnI2", "space_group": "I4_1/acd", "share_of_atoms": 0.3, "formation_energy_eV_per_atom": -0.673, "structure_is_from": "the Materials Project"}], "energy_above_that_mixture_meV_per_atom": 43}, "structure": {"cell": {"a": 7.85, "b": 6.133, "c": 7.783, "beta": 102.48}, "sites": [["Rb", "2e", 0.1939, 0.25, 0.3002], ["Zn", "2e", 0.4256, 0.25, 0.8434], ["I", "2e", 0.0933, 0.25, 0.7674], ["Br", "2e", 0.5749, 0.25, 0.1422], ["Br", "2e", 0.5953, 0.25, 0.6308]], "relaxed_in": "r²SCAN+rVV10", "before_relaxation": {"source": "a calculated one from the Alexandria database", "space_group": "P2_1/m", "cell": {"a": 8.085, "b": 6.335, "c": 8.397, "beta": 104.62}, "sites": [["Rb", "2e", 0.2072, 0.25, 0.3134], ["Zn", "2e", 0.4207, 0.25, 0.8466], ["I", "2e", 0.093, 0.25, 0.7508], ["Br", "2e", 0.5641, 0.25, 0.1332], ["Br", "2e", 0.5866, 0.25, 0.6495]]}}, "repeats": [{"of": "relaxation and ground state", "report": ["VASP relaxed RbZnIBr₂ again in r²SCAN+rVV10, from our DFT code's structure but with its own starting spins, with VASP's own PAW files and energies of the elements. Our DFT code's values are in brackets.", "It has space group P2_1/m, with a = 7.861 Å (7.850 Å), b = 6.141 Å (6.133 Å), c = 7.797 Å (7.783 Å), β = 102.51° (102.48°), and no atom shifted by more than 0.007 Å within the cell.", "Formation energy: −1.297 eV per atom (−1.297).", "Volume: 36.75 Å³ per atom (36.59).", "Gap: 4.01 eV (4.03)."], "run_times": {"this_calculation": ["The learned potential PET-OMat, finite-difference Hessian to precondition DFT's relaxation, 2 runs (10 atoms): 11 to 13 s each on 4 vCPUs (Intel Xeon)."]}}], "notes_on_the_results": {"notes": ["Through its 1 I and 4 Br, Zn shares edges with 2 Zn, and corners with 2 Zn (Zn–Br–Zn 176°). That count leaves out Rb.", "No moments survive from a start with parallel spins.", "The band gap is direct, at Γ."], "on_the_method": {"known_error": "On compounds with a large volume per atom in our tests, it missed measured formation enthalpies by 0.06 eV per atom and volumes by 1.7% on average. Its competing phases and elements may have used any of our builds. Put on one zero, their energies agreed within 0.13 meV per atom in nine of ten, but about one magnetic run in fifty ended in another state."}}, "run_times": {"relaxation_and_ground_state": ["The learned potential PET-MAD, first guess at the structure, which DFT may not use (10 atoms): 13 s on 4 vCPUs (Intel Xeon).", "Our DFT code, r²SCAN+rVV10 single point, 2 runs (10 atoms): 12 s (16 k-points) and 16 s (24 k-points, spin-polarised) on 4 vCPUs (Intel Xeon).", "Our DFT code, r²SCAN+rVV10 relaxation, 2 runs (10 atoms): 6 s (96 k-points, 2 steps) and 8 s (24 k-points, 9 steps) on 16 vCPUs (Intel Xeon).", "Our DFT code, r²SCAN+rVV10 single point with band energies (10 atoms, 24 k-points, bands at 91 k-points): 11 s on 16 vCPUs (Intel Xeon).", "Our DFT code, r²SCAN+rVV10 single point with band energies, 2 runs (10 atoms, 24 k-points): 12 s (bands at 11 k-points) and 12 s (bands at 8 k-points) on 4 vCPUs (Intel Xeon).", "Our DFT code, r²SCAN+rVV10+SOC single point with band energies, 2 runs (10 atoms, 16 k-points): 11 s (bands at 13 k-points) and 12 s (with a search for the band edges over many further k-points) on 16 vCPUs (Intel Xeon).", "Together these used 17 vCPU-minutes."]}}